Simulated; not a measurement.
{"formula": "RbCuSbCl6", "space_group": "P1", "property": "refractive index and optical absorption", "method": {"name": "r²SCAN+rVV10 by independent particles, moved to HSE06's gap, without excitons, local fields, phonons or spin–orbit coupling", "program": "dft", "known_error": "We have no test on magnets, and in our tests on 54 other crystals with direct gaps over 1.2 eV, it missed the refractive index measured below the gap by 3% on average."}, "notes": ["The onsets share the error of HSE06's gap. In our tests on 44 magnetic insulators of 3d metals, HSE06 missed the measured gap, mostly an edge of absorption, by 0.7 eV on average, and was usually too wide.", "The remaining notes are on the crystal's structure and ground state.", "r²SCAN binds monovalent Cu in halides too weakly against divalent Cu and the metal, by 0.3 to 0.5 eV for each Cu atom in our tests against measurement. So it makes the real CuCl, CuBr and CuI unstable, and halides with less Cu too stable.", "Without a U, the gap in r²SCAN+rVV10 of a compound with moments on an open d shell can be several times too narrow.", "r²SCAN+rVV10 can choose the wrong magnetic order, or give one to a crystal that really has none."], "caution": "Some of these results are doubtful; see the notes after them.", "structure": {"cell": {"a": 6.516, "b": 7.234, "c": 5.8, "alpha": 91.01, "beta": 89.75, "gamma": 119.39}, "sites": [["Rb", "1a", 0, 0, 0], ["Cu", "1a", 0.6587, 0.3301, 0.6574], ["Sb", "1a", 0.3373, 0.6705, 0.6289], ["Cl", "1a", 0.0075, 0.7127, 0.4589], ["Cl", "1a", -0.0023, 0.4221, 0.8847], ["Cl", "1a", 0.4311, 0.9198, 0.9519], ["Cl", "1a", 0.3379, 0.2669, 0.4557], ["Cl", "1a", 0.5678, 0.521, 0.9182], ["Cl", "1a", 0.7123, 0.0817, 0.4586]], "relaxed_in": "r²SCAN+rVV10", "starting_structure": "a calculated one from the Alexandria database"}, "values": {"refractive_index_at_long_wavelengths": 1.93, "electronic_permittivity": 3.72, "refractive_index_at_589_nm": 2.01, "refractive_index_at_589_nm_by_polarisation": {"at 27° from c": 1.89, "at 44° from b": 2.02, "at 17° from a": 2.1}, "birefringence_at_long_wavelengths": 0.158, "birefringence_at_589_nm": 0.21, "abbe_number": null, "onset_of_direct_absorption_at_1_per_μm_eV": 2.66, "onset_above_band_gap_eV": 0.05, "onset_of_direct_absorption_at_10_per_μm_eV": 5.04, "direct_absorption_at_589_nm_per_μm": 0, "efficiency_of_an_ideal_solar_cell_0.5_μm_thick_by_direct_absorption_percent": 8.7}, "ground_state": {"method": "r²SCAN+rVV10", "program": "dft", "energy_above_hull_meV_per_atom": 56, "magnetic_order": "antiferromagnetic"}, "notes_on_the_results": {"notes": ["Every transition is moved up by 1.39 eV, which makes the least direct gap 2.66 eV, as in HSE06. The band gap in HSE06 is 2.62 eV, and without phonons nothing is absorbed between the two.", "The transition across r²SCAN+rVV10's least direct gap is forbidden or nearly so: its Kane energy 2|p|²/m is under 0.01 eV. The first transition at that point whose mean Kane energy is 1 eV or more lies 3.01 eV higher.", "The polarisations' onsets lie close together: their spread, from where one reaches 1 per μm to where all do, is 0.03 eV.", "Up to 10 eV, the mean ε₂, smoothed by 0.1 eV, has 5 peaks, of which the lowest in energy and the most prominent are 0.57 at 2.8 eV, 0.79 at 3.6 eV, 5.1 at 5.8 eV and 3.3 at 9.6 eV.", "The mean index rises by 0.1057 from 656 to 486 nm, for an Abbe number of 9.5, which doesn't count, since the crystal absorbs at or near those wavelengths.", "Sunlight (AM1.5G) offers 4.9 mA/cm² above the band gap of 2.62 eV, of which a film 500 nm thick on a mirror, with no reflection at its front, absorbs 4.1. With only the radiative loss of a perfect absorber with that gap, a film's efficiency would be 8.7%. That is as uncertain as the absorption near the edge.", "The shift exceeds the gap that it corrects, so the strength of the absorption near the edge is uncertain. Where that absorption is strong, the index is uncertain too, even at long wavelengths. In a magnet one shift for all transitions is crude, and those within an ion's own shell, which colour many such crystals, are missing. Local fields, which are strong in a molecule or a molecular ion, would lower the index most along its bonds, and can halve the birefringence. If p, d or f levels of Sb form a band edge, spin–orbit coupling mixes them, which can brighten a weak or forbidden transition, though not one that parity forbids.", "The remaining notes are on the crystal's structure and ground state.", "The crystal's relaxation moved far from the starting structure."]}, "run_times": {"this_property": ["HSE06 single point with band energies (18 atoms, 18 k-points, bands at 8 k-points, spin-polarised): 57 s on 16 vCPUs (AMD EPYC).", "r²SCAN+rVV10 single point with independent-particle optics (18 atoms, 96 k-points, 171 bands, k·p interpolation between the k-points, spin-polarised): 1.7 min on 16 vCPUs (AMD EPYC).", "r²SCAN+rVV10 single point with independent-particle optics (18 atoms, 96 k-points, 1 k-point for the optics, 28 empty bands, spin-polarised): 2.2 min on 16 vCPUs (Intel Xeon).", "Together these used 78 vCPU-minutes."]}}